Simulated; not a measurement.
{"formula": "CrMn2As4", "space_group": "C2/m", "property": "band gap", "method": {"name": "HSE06, without phonons or spin–orbit coupling", "program": "dft", "known_error": "In our tests HSE06 closed several narrow gaps, of up to 0.3 eV, and an optical one of 0.75 eV. A zero can also be false where the real crystal has a lower symmetry."}, "notes": ["The run keeps the crystal's symmetry, so it could miss a gap that needs orbitals or charges to order.", "The remaining notes are on the crystal's structure and ground state.", "r²SCAN puts the magnetic metals Cr, Fe and Co too low in energy beside many of their compounds, so one that has been made can seem unstable, most of all where that element is among its competing phases.", "r²SCAN can give a metal moments that are too large, or that the real one lacks, and can choose the wrong order."], "values": {"band_gap_eV": 0.0}, "structure": {"cell": {"a": 12.806, "b": 3.588, "c": 6.308, "beta": 118.91}, "sites": [["Cr", "2a", 0, 0, 0], ["Mn", "4i", 0.26, 0, 0.2708], ["As", "4i", 0.1217, 0, 0.4511], ["As", "4i", 0.3723, 0, 0.0367]], "relaxed_in": "r²SCAN", "starting_structure": "a calculated one from the Alexandria database"}, "ground_state": {"method": "r²SCAN", "program": "dft", "energy_above_hull_meV_per_atom": 81, "band_gap_eV": 0.0, "magnetic_order": "ferromagnetic"}, "notes_on_the_results": {"notes": ["Neither spin has a gap at the Fermi level in HSE06."]}, "run_times": {"this_property": ["HSE06 single point with band energies (7 atoms, 135 k-points, bands at 10 k-points, spin-polarised): 59 s on 16 vCPUs (AMD EPYC).", "HSE06 single point (7 atoms, 135 k-points, spin-polarised): 22 s on 16 vCPUs (AMD EPYC).", "Together these used 22 vCPU-minutes."]}}